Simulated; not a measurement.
{"formula": "Tl2Hg(SeO3)2", "space_group": "R-3m", "property": "Bader charges", "method": {"name": "r²SCAN, with Bader's analysis of the density", "program": "our DFT code", "known_error": "In our tests on over 100 crystals, our DFT code's and VASP's mean charges of an element differed by 0.01 e in the median, and by about 0.3 e at most, in perchlorates, where our DFT code's match a calculation with all the electrons."}, "notes": ["A Bader charge is not an oxidation state: in a salt it's usually smaller, and in an alloy it also counts how the atoms share the space.", "Our own script averages the atoms' charges, and gives any maximum of the density on a bond between two like atoms of a non-metal or metalloid to those atoms.", "The values leave out spin–orbit coupling.", "The remaining notes are on the crystal's structure and ground state.", "The gap in r²SCAN is typically 20 to 30% too narrow, by our tests."], "values": {"mean_charges_e": {"Tl": 0.82, "Hg": 1.13, "Se": 1.96, "O": -1.11}, "mean_basin_volumes_Å3": {"Tl": 26.6, "Hg": 18.2, "Se": 15.4, "O": 14.9}}, "structure": {"cell": {"a": 5.8, "c": 19.728}, "sites": [["Tl", "6c", 0, 0, 0.1948], ["Hg", "3a", 0, 0, 0], ["Se", "6c", 0, 0, 0.3761], ["O", "18h", 0.1534, 0.8466, 0.587]], "relaxed_in": "r²SCAN", "starting_structure": "a calculated one, made by putting other elements into a structure from the Materials Project or the Crystallography Open Database and relaxing it with the learned potential PET-OMat"}, "ground_state": {"method": "r²SCAN", "program": "our DFT code", "energy_above_hull_meV_per_atom": 7, "magnetic_order": "none"}, "run_times": {"this_property": ["Our DFT code, r²SCAN single point with Bader charges (11 atoms, 245 k-points): 17 s on 4 vCPUs (Intel Xeon)."]}}